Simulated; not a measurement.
{"subject": "A step of wet etching: the Si–Ge bond of Si(GeH₃)(SiH₃)(OH)–GeH₃, attacked in water by F⁻, with 3 further water molecules", "context": "The cluster is a free molecule that stands for one site of SiGe, with no lattice to hold it. The etchant is met in ammonium fluoride and buffered HF. Clusters and etchants are crossed systematically, so this needn't be a workable etch, and one step's rate isn't a film's etch rate.", "cluster_smiles": "O[Si:1]([SiH3])([GeH3])[GeH3:2]", "etchant_smiles": "[F-:3]", "numbered_atoms": "1 is the centre, 2 leaves it, and 3 or an atom like it attacks. Protons on N, O, S and halogens are free to move, so the names are of the starting forms.", "total_charge": -1, "method": {"search": "A learned potential (OrbMol-v2), with a correction for the solvent that we fitted to DFT, searched at random for the complexes, intermediates and saddles, with protons passing directly or by way of the other molecules. It kept only paths on which the named etchant breaks the named bond, though a water may bind the centre too, and which leave the cluster's other bonds whole. So an attack by another of the molecules, on another bond or on a capping group may be faster. Most of that search ran on a quicker network that we taught to copy the potential, which then refined the lowest. All structures are closed shells, so no path by way of radicals, or of the solid's own electrons and holes, was searched.", "structures_and_vibrations": "B3LYP-D4 in PySCF, in a C-PCM continuum of water with SMD's radii (but at least 2 Å for metals), then converged the lowest candidates, followed each saddle downhill to both its ends by relaxations in short steps, and gave the vibrations, by differences of its forces. Its basis is def2-SVP on H to F, and def2-TZVP on heavier atoms without the main groups' f functions, with diffuse functions on N, chalcogens and halogens. Every structure, vibration and energy here is from DFT or beyond. ", "energies": "Final energies are single points by PySCF, in the def2-TZVPD basis with density fitting, in SMD's continuum of water at 25 °C, with SMD18's radii for Br and I and at least 2 Å for each metal. Elements past Kr have def2's scalar-relativistic core potentials, and there is no other relativity, no spin–orbit coupling and no counterpoise correction. The second continuum is C-PCM, with 1.2 times the van der Waals radii (1.32 Å for H, and at least 2.4 Å for metals) and no surface tensions. The values in a vacuum are on the same structures. There most ions with two or more negative charges don't bind their last electrons, which only the basis holds in. CCSD(T) is a composite estimate of its basis limit in a vacuum, with ωB97M-V's solvation energy added: Hartree–Fock in quadruple zeta, MP2's correlation extrapolated from triple and quadruple zeta (both by PySCF), and Psi4's DLPNO-CCSD(T) less its local MP2 in triple zeta, with its normal cut-offs, but for a tight one on pairs and looser ones on triples. The bases are jun-cc-pV(n+d)Z for H, B to F and Al to Cl, cc-pwCVnZ for the d block, and aug-cc-pwCVnZ less its highest diffuse shell for the heavier p block, with core potentials from Cu on. The d block's outer cores and the heavier p block's d shells are correlated, and other cores are frozen. On 14 small reactions of ours, the local approximation was 0.014 eV (0.6% of their mean size) from canonical CCSD(T) on average, and at most 0.04 eV (3%), and bound every complex a little too weakly.", "charges_and_bond_orders": "Charges, Wiberg's bond orders (both in intrinsic atomic orbitals) and frontier levels are ωB97M-V's in SMD. Atoms are numbered by their lines in that point's own structure, and angles are in degrees.", "free_energies": "A free energy adds to each method's energy the zero-point and thermal terms of a rigid rotor and harmonic oscillator, with Grimme's free-rotor entropy for soft modes, at 1 mol/L. Each state is the lowest arrangement that was found for it, with no symmetry number or entropy of conformers, so values are for one bond. Changes of conformer and of hydrogen bonds, the moves of protons away from an intermediate's centre or within the reactants' and products' complexes, and a metal's uptake of water are all taken to be fast.", "barriers_and_rates": "The barrier is the largest rise in free energy along the path, from the separate reactants, their complex, or any intermediate that is reached before that rise's top. B3LYP-D4, with estimated thermal terms, judges which minima off the path are so reached. But where such a minimum seemed deep enough to raise the barrier, and its way in lay within about 30 kJ/mol of that top, ωB97M-V at 25 °C settles it for all methods. Every method's barrier is along the path that is lowest by ωB97M-V, which needn't be its own lowest. Rates are Eyring's, with no tunnelling or recrossing. The continuum is that of pure water at 25 °C at every temperature, which is a rough stand-in for a hot or concentrated bath, and its own entropy is counted in the energy. Bringing molecules together costs a gas's entropy here, so a barrier from the separate reactants probably grows too fast with temperature, by roughly 15 kJ/mol in 100 K, and these rates give no reliable activation energy."}, "known_errors": "These calculations missed their check against measurements, in every method. On 31 measured rates of molecules in water, ωB97M-V's barriers are 13 kJ/mol (17%) off on average, which is over a hundredfold in rate. It orders 49 of 53 clearly different pairs of molecules' rates rightly, but its differences are about as far off as the measured ones are large. Against 19 etch rates of Si, Ge and their compounds, each taken as one site's barrier, it's 27 kJ/mol (30%) off, and orders only 16 of 21 clear pairs rightly, so it doesn't predict selectivities. Its 22 activation energies are 30 kJ/mol (51%) too low on average. No molecule tested an oxidation, fluoride's attack on Si, or any bond of Si or Ge but Si–O, and nothing tested HfO₂, ZrO₂, a low-k film or any III–V compound but AlN. For bonds of Ge, ωB97M-V rightly makes SiGe slower than Si in TMAH, but with a barrier 40 kJ/mol (46%) too high. That of Ge in H₂O₂ is 57 (83%) too high, which wrongly makes it slower than Si there, though it really etches far faster. In our own tests, three new searches in place of the one, with an earlier and less thorough way of following them up, moved 102 barriers by 4 kJ/mol (6%) on average, 13 of them by over 10, and by at most 26. Converging and vibrating the structures again in a triple-zeta basis on every atom moved 21 smaller cases' barriers by 1.2 kJ/mol (1.4%) on average, and by at most 4. The forces leave out the grid's response. Adding it, on a finer grid, moved 34 structures' free energies by 0.3 kJ/mol on average (0.4% of a typical barrier), and by at most 3.", "separate_reactants": {"about": "The zero of every level is the cluster alone at 1 mol/L, and the etchant together with its waters at 1 mol/L, each in the continuum.", "cluster": {"centre": "Si2", "centre's_charge": 0.59, "centre's_neighbours": [{"atoms": "Si2–Ge5", "group": "GeH₃, which leaves", "length_ang": 2.4, "bond_order": 0.94, "charge": 0.19}, {"atoms": "Si2–O1", "group": "OH", "length_ang": 1.681, "bond_order": 0.74, "charge": -0.9, "hydrogen_bonds_accepted": 0, "angle_from_the_leaving_atom": 111}, {"atoms": "Si2–Si3", "group": "SiH₃", "length_ang": 2.346, "bond_order": 0.97, "charge": 0.39, "angle_from_the_leaving_atom": 110}, {"atoms": "Si2–Ge4", "group": "GeH₃", "length_ang": 2.4, "bond_order": 0.94, "charge": 0.19, "angle_from_the_leaving_atom": 109}], "highest_filled_eV": -9.068, "lowest_empty_eV": 0.81}, "etchant_with_its_waters": {"molecules": "F⁻ + 3 H₂O", "highest_filled_eV": -11.043, "imaginary_modes_counted_as_real_per_cm": ["44i"]}}, "mechanism": "associative: the centre takes a new group, and the bond breaks afterwards", "lowest_path_found": [{"point": "the reactants' complex", "molecules": "Ge₂Si₂H₁₀O + F⁻ + 3 H₂O", "free_energy_at_25_C_kJ_per_mol": {"ωB97M-V": 21.2, "PBE0-D3(BJ)": 18.1, "r²SCAN-D4": 15.2, "LC-ωPBE-D3(BJ)": 23.6, "ωB97M-V in C-PCM": 23.2}, "energy_without_thermal_terms_by_ωB97M-V_kJ_per_mol": -49.6, "centre": "Si2", "centre's_charge": 0.59, "centre's_neighbours": [{"atoms": "Si2–Ge5", "group": "GeH₃, which leaves", "length_ang": 2.401, "bond_order": 0.94, "charge": 0.17}, {"atoms": "Si2–O1", "group": "OH", "length_ang": 1.663, "bond_order": 0.77, "charge": -0.91, "hydrogen_bonds_accepted": 1, "angle_from_the_leaving_atom": 112}, {"atoms": "Si2–Si3", "group": "SiH₃", "length_ang": 2.347, "bond_order": 0.97, "charge": 0.38, "angle_from_the_leaving_atom": 109}, {"atoms": "Si2–Ge4", "group": "GeH₃", "length_ang": 2.402, "bond_order": 0.94, "charge": 0.2, "angle_from_the_leaving_atom": 108}]}, {"point": "saddle 1", "what": "Between the two ends of its descents, Si2–F6 forms.", "unstable_mode_per_cm": "18i", "that_mode_mostly_changes": ["Si2–F6"], "free_energy_at_25_C_kJ_per_mol": {"ωB97M-V": 36.0, "PBE0-D3(BJ)": 45.3, "r²SCAN-D4": 34.6, "LC-ωPBE-D3(BJ)": 51.8, "ωB97M-V in C-PCM": 29.2}, "energy_without_thermal_terms_by_ωB97M-V_kJ_per_mol": -38.6, "centre": "Si2", "centre's_charge": 0.78, "centre's_neighbours": [{"atoms": "Si2–Ge5", "group": "GeH₃, which leaves", "length_ang": 2.404, "bond_order": 0.91, "charge": 0.16}, {"atoms": "Si2–O1", "group": "OH", "length_ang": 1.68, "bond_order": 0.73, "charge": -0.92, "hydrogen_bonds_accepted": 0, "angle_from_the_leaving_atom": 120}, {"atoms": "Si2–Si3", "group": "SiH₃", "length_ang": 2.354, "bond_order": 0.92, "charge": 0.33, "angle_from_the_leaving_atom": 116}, {"atoms": "Si2–Ge4", "group": "GeH₃", "length_ang": 2.469, "bond_order": 0.82, "charge": 0.05, "angle_from_the_leaving_atom": 97}, {"atoms": "Si2–F6", "group": "F", "length_ang": 2.027, "bond_order": 0.24, "charge": -0.64, "hydrogen_bonds_accepted": 2, "angle_from_the_leaving_atom": 84}]}, {"point": "intermediate 1", "what": "an adduct", "molecules": "Ge₂Si₂H₁₀OF⁻ + 3 H₂O", "free_energy_at_25_C_kJ_per_mol": {"ωB97M-V": 29.3, "PBE0-D3(BJ)": 35.5, "r²SCAN-D4": 28.5, "LC-ωPBE-D3(BJ)": 44.3, "ωB97M-V in C-PCM": 20.9}, "energy_without_thermal_terms_by_ωB97M-V_kJ_per_mol": -45.2, "centre": "Si2", "centre's_charge": 0.86, "centre's_neighbours": [{"atoms": "Si2–Ge5", "group": "GeH₃, which leaves", "length_ang": 2.554, "bond_order": 0.71, "charge": -0.02}, {"atoms": "Si2–O1", "group": "OH", "length_ang": 1.713, "bond_order": 0.67, "charge": -0.87, "hydrogen_bonds_accepted": 1, "angle_from_the_leaving_atom": 86}, {"atoms": "Si2–Si3", "group": "SiH₃", "length_ang": 2.351, "bond_order": 0.92, "charge": 0.3, "angle_from_the_leaving_atom": 90}, {"atoms": "Si2–Ge4", "group": "GeH₃", "length_ang": 2.403, "bond_order": 0.91, "charge": 0.16, "angle_from_the_leaving_atom": 91}, {"atoms": "Si2–F6", "group": "F", "length_ang": 1.805, "bond_order": 0.38, "charge": -0.65, "hydrogen_bonds_accepted": 1, "angle_from_the_leaving_atom": 175}]}, {"point": "held point 1", "what": "No lower saddle was found for this part, in which Si2–Ge5 breaks. In its place this is the structure relaxed with Si2–Ge5 held apart, from which DFT falls to the bonded side when it's let go.", "force_left_on_that_bond_eV_per_ang": 0.14, "free_energy_at_25_C_kJ_per_mol": {"ωB97M-V": 38.7, "PBE0-D3(BJ)": 50.1, "r²SCAN-D4": 41.8, "LC-ωPBE-D3(BJ)": 70.3, "ωB97M-V in C-PCM": 33.5}, "energy_without_thermal_terms_by_ωB97M-V_kJ_per_mol": -33.8, "centre": "Si2", "centre's_charge": 1.14, "centre's_neighbours": [{"atoms": "Si2–Ge5", "group": "GeH₃, which leaves", "length_ang": 3.905, "bond_order": 0.05, "charge": -0.39}, {"atoms": "Si2–O1", "group": "OH", "length_ang": 1.647, "bond_order": 0.78, "charge": -0.9, "hydrogen_bonds_accepted": 1, "angle_from_the_leaving_atom": 81}, {"atoms": "Si2–Si3", "group": "SiH₃", "length_ang": 2.359, "bond_order": 0.93, "charge": 0.33, "angle_from_the_leaving_atom": 70}, {"atoms": "Si2–Ge4", "group": "GeH₃", "length_ang": 2.401, "bond_order": 0.92, "charge": 0.16, "angle_from_the_leaving_atom": 76}, {"atoms": "Si2–F6", "group": "F", "length_ang": 1.649, "bond_order": 0.58, "charge": -0.6, "hydrogen_bonds_accepted": 0, "angle_from_the_leaving_atom": 175}]}, {"point": "intermediate 2", "what": "an intermediate with the bond broken and a new group on the centre", "molecules": "GeSi₂H₇OF + GeH₃⁻ + 3 H₂O", "free_energy_at_25_C_kJ_per_mol": {"ωB97M-V": 32.7, "PBE0-D3(BJ)": 41.2, "r²SCAN-D4": 34.8, "LC-ωPBE-D3(BJ)": 60.7, "ωB97M-V in C-PCM": 22.1}, "energy_without_thermal_terms_by_ωB97M-V_kJ_per_mol": -40.4, "centre": "Si2", "centre's_charge": 1.09, "centre's_neighbours": [{"atoms": "Si2–Ge5", "group": "GeH₃, which leaves", "length_ang": 3.261, "bond_order": 0.19, "charge": -0.3}, {"atoms": "Si2–O1", "group": "OH", "length_ang": 1.658, "bond_order": 0.76, "charge": -0.89, "hydrogen_bonds_accepted": 1, "angle_from_the_leaving_atom": 82}, {"atoms": "Si2–Si3", "group": "SiH₃", "length_ang": 2.341, "bond_order": 0.94, "charge": 0.33, "angle_from_the_leaving_atom": 74}, {"atoms": "Si2–Ge4", "group": "GeH₃", "length_ang": 2.39, "bond_order": 0.93, "charge": 0.16, "angle_from_the_leaving_atom": 78}, {"atoms": "Si2–F6", "group": "F", "length_ang": 1.671, "bond_order": 0.54, "charge": -0.62, "hydrogen_bonds_accepted": 0, "angle_from_the_leaving_atom": 177}]}, {"point": "saddle 2", "what": "Between the two ends of its descents, H10 moves from O1 to Ge5.", "unstable_mode_per_cm": "1246i", "that_mode_mostly_changes": ["O1–H10", "Ge5–H10"], "free_energy_at_25_C_kJ_per_mol": {"ωB97M-V": 41.8, "PBE0-D3(BJ)": 45.4, "r²SCAN-D4": 29.3, "LC-ωPBE-D3(BJ)": 61.9, "ωB97M-V in C-PCM": 32.6}, "energy_without_thermal_terms_by_ωB97M-V_kJ_per_mol": -10.0, "centre": "Si2", "centre's_charge": 1.13, "centre's_neighbours": [{"atoms": "Si2–Ge5", "group": "GeH₃, which leaves", "length_ang": 4.06, "bond_order": 0, "charge": -0.13}, {"atoms": "Si2–O1", "group": "OH", "length_ang": 1.624, "bond_order": 0.86, "charge": -0.94, "hydrogen_bonds_accepted": 2, "angle_from_the_leaving_atom": 44}, {"atoms": "Si2–Si3", "group": "SiH₃", "length_ang": 2.361, "bond_order": 0.92, "charge": 0.31, "angle_from_the_leaving_atom": 72}, {"atoms": "Si2–Ge4", "group": "GeH₃", "length_ang": 2.398, "bond_order": 0.93, "charge": 0.16, "angle_from_the_leaving_atom": 146}, {"atoms": "Si2–F6", "group": "F", "length_ang": 1.65, "bond_order": 0.58, "charge": -0.6, "hydrogen_bonds_accepted": 0, "angle_from_the_leaving_atom": 105}], "other_changing_bonds": [{"atoms": "O1–H10", "length_ang": 1.237, "bond_order": 0.39}, {"atoms": "Ge5–H10", "length_ang": 1.858, "bond_order": 0.53}], "other_imaginary_modes_counted_as_real_per_cm": ["30i"]}, {"point": "the products' complex", "molecules": "GeSi₂H₆OF⁻ + GeH₄ + 3 H₂O", "free_energy_at_25_C_kJ_per_mol": {"ωB97M-V": -40.5, "PBE0-D3(BJ)": -23.5, "r²SCAN-D4": -39.5, "LC-ωPBE-D3(BJ)": -26.1, "ωB97M-V in C-PCM": -40.6}, "energy_without_thermal_terms_by_ωB97M-V_kJ_per_mol": -102.5, "centre": "Si2", "centre's_charge": 1.18, "centre's_neighbours": [{"atoms": "Si2–Ge5", "group": "GeH₄, which leaves", "length_ang": 4.465, "bond_order": 0, "charge": 0.38}, {"atoms": "Si2–O1", "group": "O", "length_ang": 1.588, "bond_order": 1.0, "charge": -1.07, "hydrogen_bonds_accepted": 2}, {"atoms": "Si2–Si3", "group": "SiH₃", "length_ang": 2.365, "bond_order": 0.9, "charge": 0.28}, {"atoms": "Si2–Ge4", "group": "GeH₃", "length_ang": 2.419, "bond_order": 0.88, "charge": 0.11}, {"atoms": "Si2–F6", "group": "F", "length_ang": 1.66, "bond_order": 0.56, "charge": -0.61, "hydrogen_bonds_accepted": 0}]}], "barrier": {"at_25_C_kJ_per_mol": {"ωB97M-V": 41.8, "PBE0-D3(BJ)": 50.1, "r²SCAN-D4": 41.8, "LC-ωPBE-D3(BJ)": 70.3, "ωB97M-V in C-PCM": 33.5}, "range_over_the_methods_kJ_per_mol": 36.8, "that_range_as_percent_of_ωB97M-V's_barrier": 88, "by_ωB97M-V_it_runs": "from the separate reactants to saddle 2", "its_parts_by_ωB97M-V_kJ_per_mol": {"energy_in_a_vacuum": -97.7, "the_continuum": 87.7, "zero_point_energy": -5.2, "thermal_enthalpy": -1.5, "minus_T_times_entropy": 58.5}, "the_same_rise_by_the_structures'_B3LYP-D4_kJ_per_mol": 52.0}, "rates": [{"celsius": 25, "barrier_by_ωB97M-V_kJ_per_mol": 41.8, "log10_of_the_rate_per_second_with_1_mol_per_L_of_etchant": {"ωB97M-V": 5.5, "PBE0-D3(BJ)": 4.0, "r²SCAN-D4": 5.5, "LC-ωPBE-D3(BJ)": 0.5, "ωB97M-V in C-PCM": 6.9}, "log10_of_the_dilute_rate_constant_from_the_separate_reactants_by_ωB97M-V_L_per_mol_s": 5.5}, {"celsius": 80, "barrier_by_ωB97M-V_kJ_per_mol": 52.4, "log10_of_the_rate_per_second_with_1_mol_per_L_of_etchant": {"ωB97M-V": 5.1, "PBE0-D3(BJ)": 3.7, "r²SCAN-D4": 4.9, "LC-ωPBE-D3(BJ)": 0.7, "ωB97M-V in C-PCM": 6.2}}], "net_reaction": {"about": "That bond's reaction with the neutral reagent, between separate molecules in the continuum with no explicit water, each at 1 mol/L but for water, which is pure. Against eight measured equilibria, ωB97M-V's net reactions are 28 kJ/mol (109%) too favourable for the four in which HF replaces a borate's OH, and 6 (47%) off on average for the rest. Against the NBS tables (Wagman et al., J. Phys. Chem. Ref. Data 11, Suppl. 2, 1982), ωB97M-V in SMD hydrates a lone HF 14 kJ/mol (43%) too weakly, and a water 4 kJ/mol (16%) too strongly, which by itself makes the side with HF too high.", "smiles": "F + O[Si]([SiH3])([GeH3])[GeH3] >> O[Si](F)([SiH3])[GeH3] + [GeH4]", "free_energy_at_25_C_kJ_per_mol": {"ωB97M-V": -119.0, "PBE0-D3(BJ)": -98.6, "r²SCAN-D4": -115.0, "LC-ωPBE-D3(BJ)": -107.9, "CCSD(T)": -112.5, "ωB97M-V in C-PCM": -119.4}, "energy_without_thermal_terms_by_ωB97M-V_kJ_per_mol": -110.1}, "starts_in_the_search": 9612, "doubts": ["Some of these results are doubtful; see the notes after them."], "series": ["Si(OH)–GeH₃, with SiH₃ or GeH₃ on the centre, in which what changes is the number of GeH₃ groups on the centre", "Si(GeH₃)(SiH₃)(OH)–GeH₃ with each etchant"], "structures_ang": {"the separate cluster": ["O -1.210 1.393 1.135", "Si -0.273 0.333 0.229", "Si 0.037 1.386 -1.844", "Ge -1.386 -1.772 -0.071", "Ge 1.848 -0.059 1.283", "H -1.451 1.127 2.036", "H 0.862 0.504 -2.712", "H 0.740 2.688 -1.684", "H -1.265 1.635 -2.519", "H -1.662 -2.449 1.289", "H -2.736 -1.600 -0.801", "H -0.504 -2.723 -0.908", "H 2.630 1.258 1.482", "H 1.662 -0.716 2.669", "H 2.707 -1.005 0.417"], "the reactants' complex": ["O -1.339 0.574 0.252", "Si 0.238 0.769 0.742", "Si 0.194 1.162 3.056", "Ge 1.305 2.638 -0.323", "Ge 1.548 -1.197 0.313", "F -1.698 -0.350 -2.044", "O -1.562 -2.837 -1.292", "O -2.398 -1.896 1.236", "O 0.353 0.253 -3.544", "H -1.497 0.237 -0.698", "H -0.441 0.028 3.781", "H -0.561 2.402 3.383", "H 1.587 1.318 3.556", "H 0.428 3.908 -0.245", "H 2.648 2.946 0.377", "H 1.616 2.381 -1.815", "H 3.020 -0.946 0.710", "H 1.525 -1.587 -1.181", "H 1.043 -2.411 1.123", "H -1.589 -1.900 -1.633", "H -0.620 -3.056 -1.244", "H -2.126 -0.973 1.055", "H -2.127 -2.358 0.411", "H -0.426 0.030 -2.966", "H 0.880 0.867 -3.011"], "saddle 1": ["O -1.105 -0.569 -0.915", "Si 0.495 -0.606 -0.403", "Si 1.111 -1.766 1.550", "Ge 1.085 -2.346 -2.051", "Ge 2.024 1.082 -1.174", "F -0.032 0.802 0.957", "O -3.131 1.193 0.049", "O -2.113 0.489 2.592", "O -1.034 3.098 0.035", "H -1.724 0.069 -0.497", "H 1.775 -3.074 1.279", "H -0.099 -2.063 2.372", "H 2.042 -0.984 2.414", "H 2.581 -2.785 -1.960", "H 0.907 -1.956 -3.553", "H 0.300 -3.691 -1.927", "H 1.260 2.210 -1.916", "H 3.078 0.546 -2.176", "H 2.815 1.773 -0.035", "H -2.564 1.988 -0.053", "H -2.999 0.941 0.988", "H -1.282 0.554 2.062", "H -2.196 -0.452 2.806", "H -0.624 3.250 -0.831", "H -0.571 2.299 0.386"], "intermediate 1": ["O 0.142 -1.377 -0.831", "Si -0.964 -0.190 -0.280", "Si -0.269 1.809 0.744", "Ge -3.336 -0.542 -0.440", "Ge -0.876 -1.384 1.976", "F -0.916 0.535 -1.932", "O 2.590 -1.338 0.396", "O 1.546 1.374 -2.895", "O 3.295 1.066 -0.730", "H 0.359 -1.284 -1.773", "H -0.174 3.016 -0.129", "H 1.062 1.646 1.395", "H -1.234 2.132 1.835", "H -3.669 -2.051 -0.570", "H -4.046 -0.065 0.852", "H -4.050 0.162 -1.625", "H 0.521 -1.413 2.688", "H -1.253 -2.903 1.931", "H -1.811 -0.837 3.104", "H 1.698 -1.418 -0.023", "H 2.399 -1.274 1.345", "H 2.135 1.261 -2.116", "H 0.661 1.100 -2.581", "H 3.069 0.220 -0.267", "H 3.122 1.758 -0.074"], "held point 1": ["O -0.956 0.171 1.427", "Si -1.913 -0.380 0.206", "Si -1.523 -2.641 -0.340", "Ge -2.012 1.192 -1.606", "Ge 1.552 -0.765 -1.555", "F -3.425 -0.334 0.861", "O 2.598 1.547 1.307", "O 1.404 -0.839 2.030", "O 0.093 2.743 1.327", "H -0.087 -0.285 1.655", "H -1.509 -2.832 -1.811", "H -2.640 -3.464 0.215", "H -0.259 -3.147 0.250", "H -1.998 0.467 -2.966", "H -3.325 2.013 -1.528", "H -0.837 2.189 -1.572", "H 2.442 -1.290 -2.787", "H 2.305 -1.710 -0.486", "H 2.524 0.492 -1.266", "H 1.754 2.060 1.293", "H 2.716 1.262 0.380", "H 1.910 -0.001 1.878", "H 1.668 -1.394 1.273", "H -0.369 1.875 1.378", "H -0.113 3.070 0.437"], "intermediate 2": ["O -0.867 0.167 1.201", "Si -1.833 -0.207 -0.094", "Si -1.978 1.453 -1.738", "Ge -1.715 -2.481 -0.820", "Ge 1.041 -0.250 -1.636", "F -3.334 -0.130 0.637", "O 2.648 0.884 2.694", "O 1.265 -1.323 1.795", "O 0.936 2.293 1.051", "H 1.633 -1.466 0.903", "H -0.911 2.481 -1.629", "H -3.282 2.187 -1.652", "H -1.929 0.830 -3.086", "H -2.948 -3.301 -0.350", "H -1.684 -2.548 -2.362", "H -0.462 -3.206 -0.285", "H 1.657 -0.491 -3.092", "H 2.058 -1.246 -0.889", "H 1.903 1.069 -1.331", "H 2.471 1.112 3.619", "H 2.070 1.488 2.164", "H -0.104 -0.441 1.424", "H 1.825 -0.604 2.179", "H 0.204 1.638 1.111", "H 1.337 2.093 0.185"], "saddle 2": ["O -0.607 -0.187 -0.177", "Si 0.781 -1.009 -0.370", "Si 1.148 -2.558 1.375", "Ge 2.609 0.503 -0.720", "Ge -2.750 -1.608 1.544", "F 0.675 -1.916 -1.744", "O -0.418 2.412 0.660", "O -1.533 1.087 -2.503", "O 0.041 3.386 -1.867", "H -1.483 -0.738 0.500", "H 2.491 -3.181 1.220", "H 1.111 -1.856 2.685", "H 0.131 -3.643 1.385", "H 2.744 1.460 0.483", "H 2.397 1.356 -1.990", "H 3.946 -0.254 -0.875", "H -2.335 -2.008 3.013", "H -3.276 -3.002 1.028", "H -4.123 -0.891 1.836", "H 0.357 2.458 1.241", "H -0.493 1.456 0.414", "H 0.944 3.121 -2.102", "H -1.026 1.921 -2.412", "H -0.058 3.108 -0.923", "H -1.274 0.583 -1.700"], "the products' complex": ["O -1.776 0.016 -0.253", "Si -1.080 -0.309 -1.643", "Si -0.007 -2.416 -1.691", "Ge 0.420 1.421 -2.423", "Ge 2.296 -0.093 1.273", "F -2.213 -0.404 -2.852", "O -0.841 1.032 3.298", "O -1.318 -1.400 1.936", "O -1.499 2.363 0.915", "H 1.117 0.552 0.534", "H 0.546 -2.719 -3.041", "H 1.127 -2.437 -0.727", "H -0.936 -3.522 -1.321", "H 1.891 0.943 -2.403", "H 0.358 2.701 -1.555", "H 0.118 1.852 -3.880", "H 1.822 -1.367 1.994", "H 2.863 0.898 2.305", "H 3.396 -0.463 0.262", "H -0.989 0.131 2.934", "H -1.021 1.608 2.521", "H -1.480 -0.900 1.080", "H -0.429 -1.774 1.842", "H -1.606 1.488 0.430", "H -0.760 2.799 0.466"]}, "notes_on_the_results": {"doubts": ["For saddle 1: the surface is so flat that the vibrations don't confirm it as a saddle."]}, "run_times": ["search by a learned potential (OrbMol-v2) plus a model of solvation (25 atoms): 558 s on 32 vCPUs (Intel Xeon).", "convergence of saddles, with the descents to their ends, by B3LYP-D4 in C-PCM water, in PySCF, 3 runs (25 atoms): 669 to 824 s each on 8 vCPUs (AMD EPYC).", "relaxation of the lowest candidates by B3LYP-D4 in C-PCM water, in PySCF, 5 runs (15 to 25 atoms): 229 to 1,269 s each on 8 vCPUs (AMD EPYC, Intel Xeon).", "vibrations by B3LYP-D4 in C-PCM water, in PySCF, 8 runs (15 to 25 atoms): 179 to 1,184 s each on 16 vCPUs (AMD EPYC, Intel Xeon).", "search by a learned potential (OrbMol-v2) plus a model of solvation, 3 runs (10 to 15 atoms): 99 to 170 s each on 16 vCPUs (AMD EPYC, Intel Xeon).", "relaxation of the lowest candidates by B3LYP-D4 in C-PCM water, in PySCF, 4 runs (2 to 12 atoms): 12 to 149 s each on 4 vCPUs (AMD EPYC, Intel Xeon).", "vibrations by B3LYP-D4 in C-PCM water, in PySCF, 4 runs (2 to 12 atoms): 7 to 247 s each on 4 vCPUs (AMD EPYC, Intel Xeon).", "search by a learned potential (OrbMol-v2) plus a model of solvation, 2 runs (2 to 5 atoms): 11 to 15 s each on 4 vCPUs (AMD EPYC).", "def2-TZVPD single points in PySCF, in four functionals in SMD water, and in ωB97M-V also in C-PCM and a vacuum, 12 runs (2 to 25 atoms): 11 to 1,083 s each on 4 vCPUs (AMD EPYC, Intel Xeon)."]}